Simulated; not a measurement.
{"material": "Al0.83Sc0.17N with La on 16.7% of the cation sites, stress-free", "wanted": "its permittivity, stiffness and piezoelectric constants", "series": ["Wurtzites with 8 La on cation sites, in a cell of 48 formula units, stress-free: the host changes", "Al0.83Sc0.17N with 8 X on cation sites, in a cell of 48 formula units, stress-free: the element X changes", "Al0.83Sc0.17N with n La on cation sites, in a cell of 48 formula units, stress-free: the number n changes"], "method": "Plane-wave PAW DFT in our DFT code, at 0 K, in a neutral periodic cell of 48 formula units, Al32Sc8La8N48, with a smooth cutoff centred at 570 eV (510 in HSE06). Structures were searched with the learned potential PET-MAD, and relaxed on the forces of r²SCAN+rVV10. The cations are in one fixed quasi-random arrangement. The cell's a and c are relaxed, and it keeps its hexagonal shape. Values in r²SCAN, PBEsol, LDA and HSE06 are each relaxed again in that functional, on its own lattice. Gaps are between the last filled and the first empty level on four k-points that include Γ, after a search for lower electronic states. Optical permittivities and Born charges are by perturbation theory, on k-points that our DFT code refines. The ions' harmonic response, the stiffness and the Berry phases are by finite differences on the k-point (¼, ¼, ¼), and in HSE06 on those four points.", "definitions": "Permittivities are relative and at fixed strain, stiffnesses are at fixed field, and piezoelectric constants are the proper ones. All are those of one domain, with no part from moving walls, hopping defects or a change of phase. Axis 3 is c, from a cation to the anion that it bonds along c, and the tensors are averaged about it. d33f = e33/C33 and e31f = e31 − e33·C13/C33 are a clamped film's, kt² = e33²/(e33² + ε₀·ε33·C33), and the sound speed is the longitudinal one at open circuit. The effective polar frequency is that at which one vibration with all the Born charges' strength would give the ions' part of the permittivity. The shifts are means along axis 3, for a field or a strain along it, and linearity is tested only there. Coordinations are Hoppe's effective ones.", "known_errors": ["Mean errors of r²SCAN+rVV10 against measurements at room temperature, with marks that were set beforehand: undoped wurtzites' stiffness, 5% on 15 values (mark 10%); undoped wurtzites' piezoelectric constants, 17% on 6 values (mark 20%); undoped wurtzites' static permittivity, 8% on 5 values (mark 15%); AlScN's stiffness, 5% on 14 values (mark 10%) and 8% on 6 changes with doping (mark 50%); AlScN's piezoelectric constants e, 10% on 11 values (mark 20%) and 22% on 2 changes with doping (mark 50%); AlScN's piezoelectric constants d, 13% on 7 values (mark 30%); d33 in wurtzite alloys other than AlScN, 57% on 4 values (mark 30%), which misses; their gain in d33, 37% on 6 changes with doping (mark 50%); AlN alloys' coupling, 36% on 7 values (mark 30%) and 65% on 2 changes with doping (mark 50%), which misses; AlN alloys' sound speed, 6% on 5 values (mark 7%) and 20% on 3 changes with doping (mark 50%); AlN alloys' static permittivity, 19% on 8 values (mark 20%); wurtzites' optical permittivity, 12% on 11 values (mark 10%) and 37% on 5 changes with doping (mark 50%), which misses.", "For AlN and its alloys alone, the sizes were off by these amounts: static permittivity −35 to +15% (9 values); constants e −13 to +24% (14 values); constants d −22 to +28% (9 values); coupling −4 to +94% (7 values); stiffness −16 to +14% (19 values); optical permittivity −6 to −3% (3 values).", "Most alloys' measured values are films' or resonators', and laboratories differ by up to about half, so that error may not all be the method's. Strained films, GaN's piezoelectric constants and hosts other than AlN, GaN and ZnO weren't checked against measurements.", "Against denser k-meshes, in three alloys, the semilocal permittivities, stiffnesses and e33 moved by 0.2% at most, and the shears' e by under 2%.", "In 8 polar cells VASP, along our DFT code's patterns of shifts, differed on average by 12.6% in the ions' part of ε33, 1.2% in e33 and 0.3% in C33.", "In 12 nitride alloys, the standard deviation between two or three quasi-random arrangements was 0 to 8% in e33, 1 to 12% in d33f and 0 to 5% in ε33."], "phases": {"wurtzite": {"static_permittivity_33": {"r²SCAN+rVV10": 14.96, "r²SCAN": 14.98, "PBEsol": 16.34, "LDA": 16.37, "HSE06": 14.5}, "static_permittivity_11": {"r²SCAN+rVV10": 12.46, "r²SCAN": 12.47, "PBEsol": 13.15, "LDA": 13.02, "HSE06": 11.97}, "optical_permittivity_33": {"r²SCAN+rVV10": 5.62, "r²SCAN": 5.59, "PBEsol": 6.2, "LDA": 6.15, "HSE06": 5.28}, "optical_permittivity_11": {"r²SCAN+rVV10": 5.56, "r²SCAN": 5.52, "PBEsol": 6.11, "LDA": 6.08, "HSE06": 5.21}, "e33_C_per_m2": {"r²SCAN+rVV10": 1.91, "r²SCAN": 1.82, "PBEsol": 2.16, "LDA": 2.35, "HSE06": 1.88}, "e31_C_per_m2": {"r²SCAN+rVV10": -0.58, "r²SCAN": -0.56, "PBEsol": -0.59, "LDA": -0.61, "HSE06": -0.58}, "e15_C_per_m2": {"r²SCAN+rVV10": -0.57, "r²SCAN": -0.53, "PBEsol": -0.58, "LDA": -0.62, "HSE06": -0.51}, "d33_pm_per_V": {"r²SCAN+rVV10": 13.8, "r²SCAN": 12.8, "PBEsol": 18.1, "LDA": 19.7, "HSE06": 13.5}, "d31_pm_per_V": {"r²SCAN+rVV10": -5.8, "r²SCAN": -5.4, "PBEsol": -7.4, "LDA": -7.9, "HSE06": -5.7}, "d15_pm_per_V": {"r²SCAN+rVV10": -8.9, "r²SCAN": -8.1, "PBEsol": -9.6, "LDA": -10.3, "HSE06": -7.5}, "d33f_pm_per_V": {"r²SCAN+rVV10": 8.2, "r²SCAN": 7.76, "PBEsol": 10.37, "LDA": 11.13, "HSE06": 8.03}, "e31f_C_per_m2": {"r²SCAN+rVV10": -1.5, "r²SCAN": -1.41, "PBEsol": -1.72, "LDA": -1.89, "HSE06": -1.47}, "thickness_coupling_kt2_percent": {"r²SCAN+rVV10": 10.6, "r²SCAN": 9.6, "PBEsol": 13.4, "LDA": 15.3, "HSE06": 10.5}, "C33_GPa": {"r²SCAN+rVV10": 233, "r²SCAN": 235, "PBEsol": 208, "LDA": 212, "HSE06": 234}, "C11_GPa": {"r²SCAN+rVV10": 231, "r²SCAN": 232, "PBEsol": 219, "LDA": 226, "HSE06": 236}, "C12_GPa": {"r²SCAN+rVV10": 134, "r²SCAN": 129, "PBEsol": 130, "LDA": 140, "HSE06": 129}, "C13_GPa": {"r²SCAN+rVV10": 112, "r²SCAN": 110, "PBEsol": 109, "LDA": 115, "HSE06": 112}, "C44_GPa": {"r²SCAN+rVV10": 64, "r²SCAN": 65, "PBEsol": 60, "LDA": 61, "HSE06": 68}, "sound_speed_along_c_km_per_s": {"r²SCAN+rVV10": 7.9, "r²SCAN": 7.91, "PBEsol": 7.59, "LDA": 7.64, "HSE06": 7.92}, "gap_eV": {"r²SCAN+rVV10": 2.52, "r²SCAN": 2.55, "PBEsol": 2.1, "LDA": 2.15, "HSE06": 3.35}, "lattice_constants_A": {"r²SCAN+rVV10": [3.328, 5.198], "r²SCAN": [3.333, 5.21], "PBEsol": [3.332, 5.178], "LDA": [3.305, 5.134], "HSE06": [3.332, 5.192]}, "what_explains_them_in_r²SCAN+rVV10": {"c_over_a": 1.562, "mean_u": 0.3898, "least_and_most_buckling_of_a_column_A": [0.21, 0.74], "volume_per_cation_site_A3": 24.92, "density_g_per_cm3": 4.173, "by_element": {"Al": {"coordination": 3.9, "bond_A": 1.92, "bader_charge_e": 2.48, "born_charge_11_33_e": [2.64, 2.73], "shift_against_N_pm_per_MV_per_cm": 0.34, "shift_against_N_pm_per_percent_of_strain": 0.97}, "La": {"coordination": 4.0, "bond_A": 2.335, "bader_charge_e": 1.79, "born_charge_11_33_e": [3.85, 3.82], "shift_against_N_pm_per_MV_per_cm": 0.47, "shift_against_N_pm_per_percent_of_strain": 1.69}, "Sc": {"coordination": 4.0, "bond_A": 2.101, "bader_charge_e": 1.88, "born_charge_11_33_e": [3.19, 3.35], "shift_against_N_pm_per_MV_per_cm": 0.54, "shift_against_N_pm_per_percent_of_strain": 2.0}, "N": {"coordination": 3.4, "bond_A": 1.955, "bader_charge_e": -2.27, "born_charge_11_33_e": [-2.94, -3.01]}}, "largest_shear_stress_that_the_held_shape_leaves_GPa": 1.0, "effective_polar_frequency_11_33_per_cm": [494, 437], "ions'_part_of_the_permittivity_33": {"linear": 9.33, "between fields of ±1 MV/cm": 9.31}, "with_the_ions_clamped": {"e33_C_per_m2": -0.63, "C33_GPa": 350}, "ions'_part_of_e33_C_per_m2": {"linear": 2.54, "between strains of ±0.5%": 2.55}}}}, "changes": {"from": "AlN with Sc on 16.7% of the cation sites, stress-free", "the wurtzite phase's static permittivity along c": {"r²SCAN+rVV10": 4.04, "r²SCAN": 4.04, "PBEsol": 4.68, "LDA": 4.96, "HSE06": 3.64, "methods_agree_on_the_sign": "yes"}, "the wurtzite phase's e33, in C/m²": {"r²SCAN+rVV10": -0.08, "r²SCAN": -0.1, "PBEsol": 0.08, "LDA": 0.17, "HSE06": -0.13, "methods_agree_on_the_sign": "no"}, "the wurtzite phase's d33 with its plane clamped, in pm/V": {"r²SCAN+rVV10": 1.22, "r²SCAN": 1.05, "PBEsol": 2.38, "LDA": 3.03, "HSE06": 0.92, "methods_agree_on_the_sign": "yes"}, "the wurtzite phase's thickness coupling kt², in %": {"r²SCAN+rVV10": -2.0, "r²SCAN": -2.2, "PBEsol": -0.4, "LDA": 0.4, "HSE06": -2.4, "methods_agree_on_the_sign": "no"}, "the wurtzite phase's C33, in GPa": {"r²SCAN+rVV10": -52, "r²SCAN": -52, "PBEsol": -52, "LDA": -57, "HSE06": -49, "methods_agree_on_the_sign": "yes"}}, "r²SCAN+rVV10_structure_of_the_wurtzite_phase": {"cell_A": [[9.983, 0.0, 0.0], [0.0, 11.527, 0.0], [0.0, 0.0, 10.396]], "fractional_positions": {"Al": "0.0088 0.0001 0.0058; 0.1683 0.2400 0.0150; 0.9971 0.1563 0.2469; 0.1711 0.4092 0.2405; 0.9983 0.0009 0.4955; 0.0009 0.1474 0.7546; 0.0095 0.4892 0.0208; 0.1727 0.7601 0.9964; 0.1698 0.9304 0.2476; 0.0113 0.5123 0.5030; 0.1613 0.7624 0.5089; 0.0066 0.6825 0.7670; 0.1621 0.9237 0.7532; 0.3245 0.9968 0.0029; 0.4876 0.2484 0.9961; 0.3491 0.1613 0.2403; 0.4989 0.4024 0.2612; 0.5121 0.2438 0.4904; 0.3302 0.1521 0.7606; 0.3308 0.4934 0.0203; 0.4896 0.7597 0.0102; 0.4984 0.9257 0.2422; 0.4837 0.7532 0.4909; 0.4868 0.9242 0.7640; 0.8468 0.2415 0.0051; 0.6674 0.1718 0.2387; 0.8362 0.2432 0.4950; 0.6652 0.1596 0.7594; 0.8310 0.7647 0.0045; 0.8326 0.9337 0.2398; 0.6559 0.4878 0.4884; 0.8443 0.9239 0.7752", "La": "0.1800 0.2423 0.4854; 0.1764 0.4199 0.7690; 0.0070 0.6770 0.2380; 0.6659 0.0151 0.5061; 0.8458 0.4010 0.7338; 0.6605 0.4814 0.0026; 0.8248 0.7506 0.5093; 0.6510 0.6711 0.7532", "Sc": "0.3387 0.9868 0.4959; 0.4881 0.3983 0.7231; 0.3325 0.6805 0.2400; 0.3371 0.5167 0.4743; 0.3278 0.6822 0.7431; 0.6623 0.0044 0.9844; 0.8396 0.3979 0.2628; 0.6537 0.6733 0.2387", "N": "0.0069 0.0020 0.1875; 0.1723 0.2379 0.2061; 0.9789 0.1548 0.4287; 0.1588 0.4352 0.4290; 0.9985 0.9946 0.6896; 0.1643 0.2217 0.7130; 0.0045 0.1596 0.9446; 0.1715 0.4082 0.9944; 0.0080 0.4791 0.1979; 0.1866 0.7846 0.1718; 0.0196 0.6681 0.4590; 0.1532 0.9199 0.4355; 0.0087 0.5372 0.6849; 0.1543 0.7687 0.6961; 0.0073 0.6647 0.9611; 0.1644 0.9206 0.9381; 0.3339 0.0051 0.1878; 0.5022 0.2509 0.1802; 0.3800 0.1491 0.4190; 0.4991 0.3994 0.4449; 0.3281 0.9990 0.7032; 0.5004 0.2164 0.6784; 0.3314 0.1589 0.9486; 0.4551 0.4003 0.9272; 0.3425 0.4895 0.2065; 0.4936 0.7712 0.1867; 0.3173 0.6943 0.4428; 0.4989 0.8999 0.4200; 0.3481 0.5192 0.6708; 0.4816 0.7851 0.6715; 0.3334 0.6612 0.9583; 0.4759 0.9117 0.9449; 0.6609 0.0107 0.1974; 0.8385 0.2282 0.1838; 0.6761 0.2017 0.4174; 0.8458 0.4165 0.4694; 0.6650 0.9934 0.7525; 0.8306 0.2022 0.6747; 0.6667 0.1934 0.9389; 0.8692 0.3996 0.9633; 0.6603 0.4846 0.2237; 0.8144 0.7782 0.1888; 0.6220 0.6467 0.4464; 0.8520 0.9286 0.4201; 0.6530 0.4825 0.6734; 0.8516 0.7676 0.7388; 0.6608 0.6888 0.9819; 0.8510 0.9237 0.9562"}}, "run_times": ["one phase's search with PET-MAD, and its r²SCAN+rVV10 relaxations in our DFT code, 2 runs (96 atoms): 108 to 187 s each on 8 vCPUs (AMD EPYC).", "r²SCAN+rVV10 relaxations and responses to fields and strains, for 1 phase, in our DFT code (96 atoms): 753 s on 16 vCPUs (AMD EPYC).", "the phases relaxed again in r²SCAN, in our DFT code, with steps from PET-MAD (96 atoms): 46 s on 8 vCPUs (AMD EPYC).", "r²SCAN relaxations and responses to fields and strains, for 1 phase, in our DFT code (96 atoms): 737 s on 16 vCPUs (AMD EPYC).", "the phases relaxed again in PBEsol, in our DFT code, with steps from PET-MAD (96 atoms): 42 s on 8 vCPUs (AMD EPYC).", "PBEsol relaxations and responses to fields and strains, for 1 phase, in our DFT code (96 atoms): 507 s on 16 vCPUs (AMD EPYC).", "the phases relaxed again in LDA, in our DFT code, with steps from PET-MAD (96 atoms): 33 s on 8 vCPUs (AMD EPYC).", "LDA relaxations and responses to fields and strains, for 1 phase, in our DFT code (96 atoms): 318 s on 16 vCPUs (AMD EPYC).", "HSE06 relaxations and responses to fields and strains, for 1 phase, in our DFT code (96 atoms): 174 s on one H200."]}